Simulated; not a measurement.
{"formula": "MgRh2SnO6", "space_group": "R3", "property": "dielectric response", "method": {"name": "r²SCAN perturbation theory, at 0 K", "program": "dft", "known_error": "In our tests against measurements, in r²SCAN, electronic permittivities over 5, in transition metals' compounds, were typically 16% too high (12 crystals), and static ones under 20 in those compounds were 13% off (10, mostly measured at room temperature)."}, "notes": ["The indices and the reflectance, at normal incidence, hold well below the gap and above the vibrations, and the polarisability is by Clausius and Mossotti's relation. A single permittivity is a mean over directions, and the single index and the reflectance follow from the mean electronic permittivity. The principal indices are listed lowest first, and the birefringence is their spread.", "Tensors have x along a and y in the plane of a and b, and a Born tensor is that of the atom at its site's listed position, with a row for each direction of the field. An element's sites are numbered in the structure's order.", "The listed frequencies are harmonic, at Γ and transverse, with each degenerate set given once. Stability away from Γ wasn't calculated.", "The static permittivity is for a cell that keeps its shape, so it leaves out any part from a piezoelectric strain.", "The values leave out spin–orbit coupling.", "The remaining notes are on the crystal's structure and ground state.", "In our tests on compounds of Rh, Ir, Pd, Pt or Au with oxygen or a halogen, the gap in r²SCAN was typically 30 to 50% narrower than HSE06's, which may itself be too wide."], "caution": "Some of these results are doubtful; see the notes after them.", "structure": {"cell": {"a": 5.208, "c": 13.91}, "sites": [["Mg", "3a", 0, 0, 0], ["Rh", "3a", 0, 0, 0.2031], ["Rh", "3a", 0, 0, 0.7028], ["Sn", "3a", 0, 0, 0.5009], ["O", "9b", 0.0363, 0.6701, 0.2721], ["O", "9b", 0.0356, 0.3656, 0.7731]], "relaxed_in": "r²SCAN", "starting_structure": "a calculated one from the Alexandria database"}, "values": {"static_permittivity": 11.8, "electronic_permittivity": 7.75, "ionic_permittivity": 4.01, "refractive_index": 2.78, "principal_refractive_indices": [2.754, 2.754, 2.843], "birefringence": 0.089, "reflectance_below_the_gap": 0.222, "electronic_polarisability_Å3_per_formula_unit": 18.0, "static_permittivity_tensor": [[11.2, 0, 0], [0, 11.2, 0], [0, 0, 12.8]], "electronic_permittivity_tensor": [[7.58, 0, 0], [0, 7.58, 0], [0, 0, 8.08]], "born_charges_e": [{"site": "Mg", "mean": 2.22, "tensor": [[2.22, 0.11, 0], [-0.11, 2.22, 0], [0, 0, 2.22]]}, {"site": "Rh1", "mean": 1.99, "tensor": [[2.01, -0.74, 0], [0.74, 2.01, 0], [0, 0, 1.95]]}, {"site": "Rh2", "mean": 2.06, "tensor": [[1.79, 0.68, 0], [-0.68, 1.79, 0], [0, 0, 2.6]]}, {"site": "Sn", "mean": 4.0, "tensor": [[4.01, 0.16, 0], [-0.16, 4.01, 0], [0, 0, 3.96]]}, {"site": "O1", "mean": -1.65, "tensor": [[-2.01, 0.39, -0.58], [0.51, -1.17, 0.49], [-0.54, 0.67, -1.76]]}, {"site": "O2", "mean": -1.77, "tensor": [[-1.44, -0.12, 0.32], [-0.1, -2.06, -0.91], [0.53, -0.93, -1.82]]}], "infrared_active_frequencies_cm-1": [177, 212, 254, 264, 317, 343, 363, 380, 430, 452, 508, 529, 546, 546, 563, 576, 630, 631], "permittivity_that_each_adds": [0.33, 0.51, 0.2, 0.15, 0.21, 0.08, 0.07, 0.06, 0.0, 0.0, 0.37, 0.86, 0.0, 0.86, 0.02, 0.05, 0.03, 0.2], "other_optical_frequencies_cm-1": [], "highest_polar_longitudinal_frequency_cm-1": 658}, "ground_state": {"method": "r²SCAN", "program": "dft", "energy_above_hull_meV_per_atom": 19, "magnetic_order": "none"}, "notes_on_the_results": {"notes": ["The k-mesh may be coarse for the vibrations. It wasn't refined further, since a small error in their forces would change the static permittivity by under 4%.", "Of the 4.01 that the ions add to the mean permittivity, 0.86 comes from the vibration at 546 cm⁻¹ (kinetic energy 84% O and 13% Rh), 0.86 from that at 529 cm⁻¹ (85% O and 13% Rh) and 0.51 from that at 212 cm⁻¹ (54% Sn and 36% Rh). The lowest vibration that adds 0.1 or more is at 177 cm⁻¹ (50% Sn and 41% Rh), and adds 0.33. The polar vibrations' mean frequency, weighted by what each adds and taken over inverse squares, is 320 cm⁻¹.", "The lowest optical vibration's kinetic energy is 50% Sn and 41% Rh, and the highest one's 94% O."]}, "run_times": {"this_property": ["r²SCAN DFPT Γ-point phonons, permittivity and Born charges with their ground state (10 atoms, 5×5×5 k-mesh, further k-points of its own for the field's response): 23 s on 16 vCPUs (AMD EPYC)."]}}